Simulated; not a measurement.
{"formula": "TiSe2", "space_group": "P-3m1", "property": "the optical frequencies, with the atoms that move in each", "method": {"name": "lattice dynamics at Γ, starting from the crystal as relaxed in MS2", "program": "VASP 6.6.1", "run_in": "MS2", "as_run": ["VASP calculated the vibrations at Γ from displacements in MS2, for the relaxed crystal."], "in_general": "The harmonic frequencies at the zone centre of the primitive cell are calculated in the ground state's own method and magnetic order, for a metal or an insulator. They leave out the longitudinal shift, anharmonicity and the rest of the zone, so they can't show that a crystal is stable. Against 15 or more crystals' measurements, r²SCAN's and HSE06's highest frequency was typically 2 or 3% off, more if soft. Our DFT code gives the force constants, or VASP the forces on displaced atoms, from which our own scripts take them. The scripts impose the crystal's symmetry and the acoustic sum rule, and find the modes."}, "notes": ["VASP calculated the vibrations at Γ from displacements in MS2, for the relaxed crystal."], "values": {"lowest_optical_vibration_at_Γ_in_cm⁻¹": 138, "highest_vibration_at_Γ_without_the_longitudinal_shift_in_cm⁻¹": 309}, "structure": {"cell": {"a": 3.539, "c": 6.376}, "sites": [["Ti", "1a", 0, 0, 0], ["Se", "2d", "1/3", "2/3", 0.2395]], "relaxed_in": "MS2", "starting_structure": "a measured one from the Crystallography Open Database"}, "notes_on_the_results": {"notes": ["Optical vibrations at Γ in cm⁻¹, each with the element that has the largest share of its kinetic energy: 138 (×2, 77% Ti), 142 (×2, 100% Se), 199 (100% Se), 309 (77% Ti).", "Each element's frequency in cm⁻¹, if one of its atoms moved in every primitive cell, all in step, with the other atoms held, as a root mean square over sites and directions: Ti 185 and Se 136. That leaves out the forces between an atom and its own copies, the nearest 3.5 Å away, so an atom that moved alone could be far faster. The root mean square of all the frequencies at Γ, with the three acoustic ones as zero, is 154 cm⁻¹."]}, "run_times": {"this_calculation": ["VASP, MS2 forces in one displaced cell for Γ phonons, 3 runs (3 atoms, 3,600 k-points): 3.8 to 5.6 min each on 16 vCPUs (AMD EPYC), summing to 13 min."]}}